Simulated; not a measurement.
{"formula": "Tl2CaPbO6", "space_group": "R3", "property": "orbital make-up of the electronic states", "method": {"name": "r²SCAN, with Löwdin's projections of the states", "program": "our DFT code", "known_error": "In our tests on 61 crystals, our DFT code and VASP agreed within 0.05 eV on a centre and 1 point on a share nine times in ten, but another choice of orbitals often changes a share by 10 to 60% of itself, and typically moves a centre by 0.1 eV, or by 0.3 for an early metal's d and 0.7 for a metal's p."}, "notes": ["Our DFT code projects the states on free atoms' orbitals, made orthogonal by Löwdin's method, and our own script averages over energy, so counts and shares are approximate.", "A shell's centre is the mean energy of the middle 80% of its filled states, over all its element's atoms, and its marks are the means around their 10% and 90% points. Its count includes its share of the bonds, so a formally empty shell has one too.", "What a shell has below the lowest energy that is counted, as in the 2s bands of N, O and F, is left out, so its count can be short.", "Energies are from the valence-band top, and states are counted down to −12 eV, or −17 for Tl 6s and Pb 6s. A shell may have gaps between its marks, so its centre is a mean and needn't be a level. Weight in a distant band can pull a mark far out, and the centre too.", "The shares of the highest filled and the lowest empty state are means over any states that are degenerate with them. Those within 0.3 eV can differ, since a flatter band nearby can outweigh that state.", "The rest of the states lies in shells that aren't named, such as most elements' outer s, or in no orbital, as between the atoms. Most metals' empty p shells aren't projected on, so their neighbours' counts and shares take in part of that weight.", "The empty d shell of Ca is projected on for the shares, and not for the counts.", "The d shell of Ca is wide enough to take in part of the neighbours' states, so its weight in the filled states can be too high.", "These states are calculated without spin–orbit coupling, which would split Pb 6p and Tl 6p."], "values": {"filled_shells": {"Tl 6s": {"electrons_per_atom": 0.8, "centre_eV": -4.84, "lower_mark_eV": -6.0, "upper_mark_eV": -3.3}, "Tl 6p": {"electrons_per_atom": 0.7, "centre_eV": -2.29, "lower_mark_eV": -4.1, "upper_mark_eV": -1.1}, "Pb 6s": {"electrons_per_atom": 0.9, "centre_eV": -6.39, "lower_mark_eV": -6.9, "upper_mark_eV": -5.6}, "Pb 6p": {"electrons_per_atom": 0.9, "centre_eV": -2.84, "lower_mark_eV": -4.9, "upper_mark_eV": -1.6}, "O 2p": {"electrons_per_atom": 5.0, "centre_eV": -1.55, "lower_mark_eV": -4.5, "upper_mark_eV": -0.2}}, "shares_within_0.3_eV_of_the_valence_band_top_percent": {"O 2p": 93, "Ca 3d": 1, "the rest": 6}, "shares_within_0.3_eV_of_the_conduction_band_bottom_percent": {"O 2p": 40, "Tl 6s": 21, "Pb 6s": 8, "Pb 6p": 2, "Tl 6p": 1, "the rest": 28}, "shares_of_the_highest_filled_state_percent": {"O 2p": 92, "Tl 6p": 1, "Ca 3d": 1, "the rest": 7}, "shares_of_the_lowest_empty_state_percent": {"O 2p": 36, "Tl 6s": 21, "Pb 6s": 8, "Pb 6p": 2, "Tl 6p": 1, "the rest": 33}}, "structure": {"cell": {"a": 5.753, "c": 15.095}, "sites": [["Tl", "3a", 0, 0, 0], ["Tl", "3a", 0, 0, 0.4991], ["Ca", "3a", 0, 0, 0.22], ["Pb", "3a", 0, 0, 0.7141], ["O", "9b", 0.0058, 0.7177, 0.6152], ["O", "9b", 0.0357, 0.3542, 0.7777]], "relaxed_in": "r²SCAN", "starting_structure": "a calculated one from the Alexandria database"}, "ground_state": {"method": "r²SCAN", "program": "our DFT code", "energy_above_hull_meV_per_atom": 18, "magnetic_order": "none"}, "notes_on_the_results": {"notes": ["The remaining notes are on the crystal's structure and ground state.", "At its size, the gap in r²SCAN is typically 20 to 40% too narrow, by our tests, and can be under half the real one."]}, "run_times": {"this_property": ["Our DFT code, r²SCAN single point with density of states, 2 runs (10 atoms, 6×6×6 k-mesh, 12×12×12 k-mesh for the density of states): 46 to 49 s each on 16 vCPUs (Intel Xeon).", "Of these, the runs added for the analysis of the shells (methods run: r²SCAN) used 12 vCPU-minutes.", "Of these, the runs added for the analysis of the band edges (methods run: r²SCAN) used 13 vCPU-minutes.", "A calculation may also rest on runs that weren't added for it."]}}